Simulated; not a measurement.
{"formula": "La4Co3Ni", "space_group": "Pmm2", "property": "magnetic ordering temperature, exchange couplings and magnons", "method": {"name": "r²SCAN linear response, with a classical Monte Carlo", "program": "The DFT code and UppASD 6.0.2"}, "notes": ["The spins are turned slightly, with all the electrons free to relax, and the energy is mapped on E = −Σ J e·e over pairs of unit vectors, so a positive J favours parallel spins.", "The model leaves out anisotropy, which can hold a collinear order against a small gain.", "The Curie–Weiss temperature is much rougher than an ordering temperature, and can have the wrong sign where couplings compete.", "A coupling's neighbours are the number of such pairs that an atom of its first site has, on average.", "An element's sites are numbered as they come in the structure.", "The remaining notes are on the crystal's structure and ground state.", "r²SCAN puts the magnetic metals Cr, Fe and Co too low in energy beside many of their compounds, so one that has been made can seem unstable, most of all where that element is among its competing phases.", "r²SCAN can give a metal moments that are too large, or that the real one lacks, and can choose the wrong order."], "caution": "Some of these results are doubtful; see the notes after them.", "structure": {"cell": {"a": 4.017, "b": 3.921, "c": 12.424}, "sites": [["La", "1a", 0, 0, 0], ["La", "1b", 0, 0.5, 0.2656], ["La", "1c", 0.5, 0, 0.4949], ["La", "1d", 0.5, 0.5, 0.7668], ["Co", "1a", 0, 0, 0.6752], ["Co", "1b", 0, 0.5, 0.5871], ["Co", "1c", 0.5, 0, 0.1832], ["Ni", "1d", 0.5, 0.5, 0.072]], "relaxed_in": "r²SCAN", "starting_structure": "a calculated one from the Alexandria database"}, "values": {"neel_temperature_K": null, "mean_field_temperature_K": null, "curie_weiss_temperature_K": 525, "model_keeps_the_order": false, "magnon_bandwidth_meV": null, "mean_spins_with_what_they_induce_μB": {"Co1": 0.86, "Co2": 0.86, "Co3": 1.31}, "chief_couplings": [{"pair": "Co1–Co2", "distance_Å": 2.25, "neighbours": 2, "spins": "parallel", "J_meV": 150.2}, {"pair": "Co1–Co2", "distance_Å": 4.6, "neighbours": 4, "spins": "opposed", "J_meV": -6.1}, {"pair": "Co1–Co1", "distance_Å": 3.92, "neighbours": 2, "spins": "parallel", "J_meV": 9.3}, {"pair": "Co1–Co1", "distance_Å": 4.02, "neighbours": 2, "spins": "opposed", "J_meV": -0.7}, {"pair": "Co2–Co2", "distance_Å": 3.92, "neighbours": 2, "spins": "parallel", "J_meV": 9.0}, {"pair": "Co2–Co2", "distance_Å": 4.02, "neighbours": 2, "spins": "opposed", "J_meV": -0.7}, {"pair": "Co3–Co3", "distance_Å": 3.92, "neighbours": 2, "spins": "parallel", "J_meV": 20.9}, {"pair": "Co3–Co3", "distance_Å": 4.02, "neighbours": 2, "spins": "opposed", "J_meV": 11.8}, {"pair": "Co3–Co3", "distance_Å": 5.61, "neighbours": 4, "spins": "opposed", "J_meV": -9.1}, {"pair": "Co2–Co3", "distance_Å": 5.75, "neighbours": 4, "spins": "half opposed", "J_meV": -2.9}, {"pair": "Co1–Co3", "distance_Å": 6.62, "neighbours": 2, "spins": "half opposed", "J_meV": -6.1}]}, "ground_state": {"method": "r²SCAN", "program": "dft", "energy_above_hull_meV_per_atom": 100, "magnetic_order": "antiferromagnetic"}, "notes_on_the_results": {"notes": ["In this calculation it is a metal. The moments on La2 (0.12 μB), La3 (0.12 μB) and Ni (0.22 μB) count as induced, and not as spins. Induced moments are by Hirshfeld's partitioning. The spins of Co3 are given the atoms' own moments, by Hirshfeld's partitioning, since the DFT code's figure for the moment that turns with each is much smaller, or of the other sign. The magnons depend on that choice, and are rough.", "All of one atom's couplings add up to: Co1 +371, Co2 +373, Co3 +66.4 meV. In such a sum each counts as positive where it favours this order. The model fades them out between 12 and 24 Å, and each sum is of the faded ones, though the chief couplings are given whole. In the model, parallel spins lie 41 meV per spin above this order, with the structure held.", "Cooled in UppASD, the model ends in a spiral or canted state, 5.4 meV per spin below this order. That gain is 3.8% of the cooled state's energy. In that state the Co1–Co2 pairs at 4.60 Å that are opposed in this order have a mean cosine of −0.55, and the Co1–Co3 pairs at 6.62 Å that are parallel in this order have a mean cosine of −0.47.", "In a classical Monte Carlo (UppASD) the cooled state orders at 314 K, against 1440 K in mean field. Since that state isn't the collinear order that was calculated, neither of its temperatures is given as a value. Couplings from small turns may not hold so far from the calculated order, so they suggest only that turning some spins would lower it. Pairs with the small moments of Co1 and Co2 carry 87% of the couplings. Such moments change their size as they turn, which the model leaves out, so the temperatures are rough.", "The response is on a k-mesh of 216 points, with a smearing of 0.1 eV.", "A metal's distant couplings converge slowly. In our test on 142 metals of up to 16 atoms, by the force theorem, a k-mesh 1.5 times as fine, with the couplings faded out by 36 Å, changed the mean-field temperature by a median 1%. It changed those stiffnesses and magnon speeds that we would give as values by a median 3%, and one in ten by over 14%, and it reversed the order's stability against small turns in 9 of the metals.", "The remaining notes are on the crystal's structure and ground state.", "In its magnetic order, a distortion strains the crystal by up to 0.2% and shifts atoms by up to 0.01 Å, which is averaged out in the structure that is given."]}, "run_times": {"this_property": ["r²SCAN single point (16 atoms, 48 k-points, spin-polarised, light settings): 14 s on 16 vCPUs (AMD EPYC).", "r²SCAN single point with exchange couplings (16 atoms, 216 k-points, spin-polarised): 10 min on 60 vCPUs (Intel Xeon).", "UppASD, classical Heisenberg Monte Carlo temperature scan with the model's ground state (6 spins and 2,636 couplings per cell, supercells of some thousands of spins): 14 min on 2 vCPUs (AMD EPYC).", "UppASD, classical Heisenberg Monte Carlo temperature scan with the model's ground state, repeated with runs 16 times as long (6 spins and 2,636 couplings per cell, supercells of some thousands of spins): 28 min on 16 vCPUs (AMD EPYC).", "Together these used 18 vCPU-hours."]}}